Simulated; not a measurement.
{"formula": "ZrMnAs", "space_group": "Pnma", "property": "plasma frequency and Fermi velocity", "method": {"name": "r²SCAN", "program": "The DFT code and BoltzTraP2 26.3.1", "known_error": "In our tests on 28 metals, its plasma frequencies missed the measured ones by 13% in the median and were mostly too high, most of all in the magnets Fe and FeSn, at 1.7 and 2.6 times the measured."}, "notes": ["BoltzTraP2 interpolated the bands from 5626 irreducible k-points. The sums over the Fermi surface are at 300 K, without spin–orbit coupling. The plasma frequency is Drude's, unscreened. All electrons are taken to have one mean free path λ, which isn't calculated. Correlations that make electrons heavier are left out.", "These are the figures of the magnetic order that is given, and can change much with that order.", "The remaining notes are on the crystal's structure and ground state.", "r²SCAN can give a metal moments that are too large, or that the real one lacks, and can choose the wrong order.", "r²SCAN's large moments on Mn made several metals' volumes over 5% too large in our tests."], "structure": {"cell": {"a": 6.675, "b": 3.776, "c": 7.886}, "sites": [["Zr", "4c", 0.0358, 0.25, 0.171], ["Mn", "4c", 0.1368, 0.25, 0.5595], ["As", "4c", 0.2621, 0.25, 0.8672]], "relaxed_in": "r²SCAN", "starting_structure": "a calculated one, made by putting other elements into a structure from the Materials Project or the Crystallography Open Database and relaxing it with the learned potential PET-OMat"}, "values": {"plasma_frequency_eV": 2.19, "rms_fermi_velocity_1e5_m_per_s": 2.2, "resistivity_times_mean_free_path_1e-16_ohm_m2": 24.9, "lowest_plasma_frequency_eV": 2.1, "highest_plasma_frequency_eV": 2.26, "resistivity_times_mean_free_path_along_best_axis_1e-16_ohm_m2": 23.9, "resistivity_times_mean_free_path_along_worst_axis_1e-16_ohm_m2": 26.1}, "ground_state": {"method": "r²SCAN", "program": "dft", "energy_above_hull_meV_per_atom": 21, "magnetic_order": "antiferromagnetic"}, "notes_on_the_results": {"notes": ["The plasma frequency is 2.26 eV along c, 2.22 along a and 2.10 along b, with a root mean square of 2.19. On their own k-mesh, these sums have 0.63 states per eV and atom at the Fermi level.", "The resistivity times λ is 23.9 × 10⁻¹⁶ Ω m² along c, 24.8 along a and 26.1 along b, with a harmonic mean of 24.9.", "The remaining notes are on the crystal's structure and ground state.", "Against the structure on which the magnetic orders were first compared, the lowest one's relaxation shifts atoms by up to 0.05 Å."]}, "run_times": {"this_property": ["r²SCAN single point with band energies, 19 runs (12 atoms, 480 k-points, spin-polarised): from 31 s (bands at 105 k-points) to 76 s (bands at 703 k-points) on 16 vCPUs (AMD EPYC), summing to 17 min.", "BoltzTraP2, band interpolation and Boltzmann transport, 4 runs (12 atoms, 12 bands): from 6 s (105 irreducible k-points) to 31 s (2,041 irreducible k-points) on 4 vCPUs (AMD EPYC), summing to 52 s.", "BoltzTraP2, band interpolation and Boltzmann transport (12 atoms, 12 bands, 5,626 irreducible k-points): 78 s on 32 vCPUs (AMD EPYC).", "Together these used 5.4 vCPU-hours."]}}